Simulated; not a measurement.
{"formula": "Ca3Pt8Sb", "space_group": "R3m", "property": "Bader charges", "method": {"name": "r²SCAN, with Bader's analysis of the density", "program": "our DFT code", "known_error": "In our tests on over 100 crystals, our DFT code's and VASP's mean charges of an element differed by 0.01 e in the median, and by about 0.3 e at most, in perchlorates, where our DFT code's match a calculation with all the electrons."}, "notes": ["Sites are numbered by element in the order of the structure's list, and are given only where an element's atoms differ by 0.05 e or more.", "A Bader charge is not an oxidation state: in a salt it's usually smaller, and in an alloy it also counts how the atoms share the space.", "Our own script averages the atoms' charges, and gives any maximum of the density on a bond between two like atoms of a non-metal or metalloid to those atoms.", "Electrons between the atoms, as in an electride, count as an atom's unless the density has a maximum there.", "The values leave out spin–orbit coupling."], "values": {"mean_charges_e": {"Ca": 1.43, "Pt": -0.59, "Sb": 0.41}, "charges_of_unlike_sites_e": {"Pt1": -0.52, "Pt2": -0.59, "Pt3": -0.64, "Pt4": -0.55}, "mean_basin_volumes_Å3": {"Ca": 12.6, "Pt": 20.7, "Sb": 22.2}}, "structure": {"cell": {"a": 5.424, "c": 26.606}, "sites": [["Ca", "3a", 0, 0, 0], ["Ca", "3a", 0, 0, 0.1304], ["Ca", "3a", 0, 0, 0.5151], ["Pt", "3a", 0, 0, 0.3148], ["Pt", "3a", 0, 0, 0.8174], ["Pt", "9b", 0.164, 0.836, 0.4025], ["Pt", "9b", 0.1667, 0.8333, 0.8988], ["Sb", "3a", 0, 0, 0.6516]], "relaxed_in": "r²SCAN", "starting_structure": "a calculated one from the Alexandria database"}, "ground_state": {"method": "r²SCAN", "program": "our DFT code", "energy_above_hull_meV_per_atom": 57, "magnetic_order": "none"}, "run_times": {"this_property": ["Our DFT code, r²SCAN single point with Bader charges (12 atoms, 500 k-points): 56 s on 4 vCPUs (AMD EPYC)."]}}